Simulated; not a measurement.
{"formula": "C5H4ClNO2", "space_group": "P2_1/c", "property": "relaxed structure and formation energy", "method": {"name": "r²SCAN+rVV10", "program": "dft", "known_error": "On molecular and organic crystals with hydrogen in our tests, none with a Hubbard U, it put 14 formation energies 0.1 eV per atom below their measured enthalpies, and made volumes 5% too small, on average. Its competing phases and elements may have used any of our builds. Put on one zero, their energies agreed within 0.13 meV per atom in nine of ten, but about one magnetic run in fifty ended in another state."}, "notes": ["The hull is built from a list of measured and predicted phases of these elements, in the same method. Most of those were relaxed by a learned potential and then loosely by DFT, which in a few left the potential's cell as it was.", "The formation energy leaves out zero-point energy, which matters with so much hydrogen, and in our tests those of compounds rich in N–H bonds lay 0.06 to 0.19 eV per atom below their measured enthalpies.", "The cohesive energy is relative to free atoms, and not to free molecules.", "An organic compound can lie far above the hull and still keep, since its bonds change only over high barriers.", "The groups are judged by their atoms' distances, and leave out bonds to metals.", "A label such as C1 counts that element's sites, in the structure's order.", "The formation energy is relative to graphite, H₂ molecules, O₂ molecules, N₂ molecules and Cl₂ molecules.", "In a crystal of molecules, the gap in r²SCAN+rVV10 was typically 35 to 45% narrower than by G₀W₀ in our tests."], "values": {"formation_energy_eV_per_atom": -0.369, "energy_above_hull_meV_per_atom": 276, "cohesive_energy_eV_per_atom": 4.96, "band_gap_eV": 2.26, "gap_is_direct": false, "least_direct_gap_eV": 2.81, "density_g_per_cm3": 1.73, "volume_Å3_per_atom": 10.75, "magnetic_order": "none", "covalent_groups_of_non_metals_per_formula_unit": {"C5H4ClNO2": 1}, "dimensions_of_bonding": 0, "is_polar": false, "nearest_neighbours_Å": {"H–O": 1.0, "H–N": 1.05, "C–H": 1.08, "C–O": 1.27, "C–N": 1.35, "C–Cl": 1.71}, "neighbours": {"C1 and C3": "1 H at 1.08 Å and 2 C at 1.37 to 1.42 Å (C–C–C 120 to 122°)", "C2": "1 O at 1.27 Å, 1 N at 1.37 Å and 1 C at 1.42 Å", "C4": "1 N at 1.35 Å, 1 C at 1.37 Å (N–C–C 122°) and 1 Cl at 1.71 Å", "C5": "1 O at 1.34 Å and 2 C at 1.37 and 1.41 Å", "H1 and H3": "1 C at 1.08 Å", "H2": "1 N at 1.05 Å, facing 1 O at 1.68 Å (N–H···O 177°)", "H4": "1 O at 1.00 Å, facing 1 O at 1.62 Å (O–H···O 167°)", "O1": "1 C at 1.27 Å", "O2": "1 H at 1.00 Å and 1 C at 1.34 Å", "N": "1 H at 1.05 Å and 2 C at 1.35 and 1.37 Å (C–N–C 124°)", "Cl": "1 C at 1.71 Å"}, "lowest_mixture_of_other_formulas": [{"formula": "NH4Cl", "space_group": "P-43m", "share_of_atoms": 0.462, "formation_energy_eV_per_atom": -0.706, "structure_is_from": "the Materials Project"}, {"formula": "C", "share_of_atoms": 0.308}, {"formula": "CO2", "space_group": "Pa-3", "share_of_atoms": 0.231, "formation_energy_eV_per_atom": -1.384, "structure_is_from": "the Materials Project"}], "energy_above_that_mixture_meV_per_atom": 276}, "measured": ["The calculation began from the structure of COD 2017354 (doi:10.1107/S0108270109036476).", "Measured: volume 11.13 Å³/atom (90 K, diffraction).", "Measured: volume 11.56 Å³/atom (298 K, diffraction)."], "structure": {"cell": {"a": 4.191, "b": 10.288, "c": 13.6, "beta": 107.64}, "sites": [["C", "4e", -0.0082, 0.0471, 0.2482], ["C", "4e", 0.0223, 0.525, 0.1503], ["C", "4e", 0.1875, 0.1446, 0.2291], ["C", "4e", 0.3579, 0.2037, 0.4053], ["C", "4e", 0.3757, 0.2278, 0.3077], ["H", "4e", 0.1505, 0.0163, 0.8127], ["H", "4e", 0.1723, 0.0896, 0.5007], ["H", "4e", 0.2033, 0.16, 0.1519], ["H", "4e", 0.4528, 0.1352, 0.7227], ["O", "4e", 0.1978, 0.0619, 0.6243], ["O", "4e", 0.43, 0.676, 0.7089], ["N", "4e", 0.1704, 0.1055, 0.4244], ["Cl", "4e", 0.4279, 0.704, 0.491]], "relaxed_in": "r²SCAN+rVV10", "before_relaxation": {"source": "a measured one from the Crystallography Open Database", "space_group": "P2_1/c", "cell": {"a": 4.248, "b": 10.707, "c": 13.623, "beta": 106.92}, "sites": [["C", "4e", 0.0031, 0.047, 0.2487], ["C", "4e", 0.0104, 0.5254, 0.1492], ["C", "4e", 0.1825, 0.1422, 0.2287], ["C", "4e", 0.3463, 0.2025, 0.4023], ["C", "4e", 0.3611, 0.2241, 0.3053], ["H", "4e", 0.1125, 0.0049, 0.8043], ["H", "4e", 0.1732, 0.0928, 0.4858], ["H", "4e", 0.1882, 0.1541, 0.1616], ["H", "4e", 0.4549, 0.1484, 0.7321], ["O", "4e", 0.1755, 0.0614, 0.6229], ["O", "4e", 0.4516, 0.6812, 0.7127], ["N", "4e", 0.17, 0.1048, 0.4231], ["Cl", "4e", 0.4529, 0.7069, 0.4956]]}}, "notes_on_the_results": {"notes": ["DFT reaches this structure both by itself and after a learned potential has taken the relaxation's first steps. No distortion of lower symmetry was looked for, except any that an order of spins or orbitals brings, so the crystal may be unstable against one.", "Its volume ends 6% smaller than in the measured structure from which it began. The calculation leaves out thermal and zero-point expansion.", "The strongest bonds, judged by their lengths, form separate C₅H₄O₂NCl groups, and the shortest contact between those is H–O at 1.62 Å. Between atoms other than H it is O–O at 2.61 Å.", "Learned potentials relaxed some other structures of this formula and put them higher, and DFT didn't calculate them. The nearest is in space group Pna2_1, and is estimated to lie about 155 meV per atom higher.", "The relaxed crystal is itself among the listed phases, and the Materials Project or the COD lists a sample in its space group.", "No moments survive from a start with parallel spins.", "The band gap is indirect, from the zone-boundary point k = (0.5, 0.5, −0.5) to Γ. The least direct gap lies at Γ. Here k is in the reciprocal axes of the conventional cell."]}, "run_times": {"relaxation_and_ground_state": ["The learned potential PET-MAD, first guess at the structure, which DFT may not use (52 atoms): 21 s on 4 vCPUs (Intel Xeon).", "r²SCAN+rVV10 single point, 2 runs (52 atoms, 20 k-points, spin-polarised): 19 to 20 s each on 16 vCPUs (Intel Xeon).", "r²SCAN+rVV10 relaxation, 4 runs (52 atoms): from 13 s (72 k-points, 2 steps) to 35 s (12 k-points, 12 steps) on 16 vCPUs, summing to 93 s.", "r²SCAN+rVV10 single point with band energies, 2 runs (52 atoms, 20 k-points): 12 s (bands at 19 k-points) and 23 s (bands at 53 k-points) on 16 vCPUs (Intel Xeon).", "Together these used 46 vCPU-minutes."]}}